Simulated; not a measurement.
{"formula": "AlSb", "space_group": "F-43m", "property": "point defect", "of": {"defect": "Mn on Al's site"}, "method": {"name": "HSE06 supercell at one k-point, with the atoms relaxed from where r²SCAN+rVV10 left them after a search in PBEsol, and corrected for its size, with r²SCAN+rVV10's changes of energy in a larger supercell of 128 atoms", "program": "VASP 6.6.1, with our DFT code for the band gap and the permittivities, and pydefect 0.10.1 for the correction", "known_error": "Twelve levels of V to Ni in five semiconductors, none an oxide or halide, lay 0.2 eV too near the valence band on average and up to 0.75; those tests had no larger supercell and no relaxation in the hybrid."}, "notes": ["Charges from +4 to −2 were calculated, in a supercell of 54 atoms whose images lie 13.1 Å apart. There, at one mean-value k-point, away from Γ, VASP relaxed 33 defect structures with PBEsol, and then, with r²SCAN+rVV10, the best at each charge that the defect held. A relaxation stops, often at its first step in the second functional, once it is predicted to gain under 4 meV more in the first or 8 meV in the second, and that gain is counted. One that runs out of steps may have up to 50 meV left. The size correction (after Kumagai and Oba) uses a static permittivity of 11.4.", "Where Mn has a partly filled d or f shell, its levels are less sure, since its starting structures and spins are r²SCAN's, and a hybrid too can misplace such a shell.", "Only the nearest neighbours are listed, so longer bonds may be left out.", "The remaining notes are on the crystal's structure and ground state.", "The gap in r²SCAN+rVV10 is typically 20 to 30% too narrow, by our tests.", "With spin–orbit coupling a gap in r²SCAN+rVV10 is usually too narrow, so it needn't be nearer the real one than the gap without."], "caution": "Some of these results are doubtful; see the notes after them.", "structure": {"cell": {"a": 6.158}, "sites": [["Al", "4a", 0, 0, 0], ["Sb", "4c", 0.25, 0.25, 0.25]], "relaxed_in": "r²SCAN+rVV10", "starting_structure": "a measured one from the Crystallography Open Database"}, "values": {"host_band_gap_eV": 1.76, "stable_charges": [0, -1], "transition_levels": [{"charges": "0/-1", "above_valence_band_eV": null, "below_conduction_band_eV": null}]}, "ground_state": {"method": "r²SCAN+rVV10", "program": "our DFT code", "energy_above_hull_meV_per_atom": 0, "magnetic_order": "none"}, "notes_on_the_results": {"notes": ["VASP then relaxed the perfect cell and six of the defect's structures in HSE06, on the same lattice but without dispersion forces. The perfect cell's atoms hardly moved. The valence-band top is the perfect cell's highest level, moved by r²SCAN's step from its k-point to the true top, and the gap of 1.8 eV is HSE06's by our DFT code. These values leave out spin–orbit coupling, which narrows the ground state's gap by 0.21 eV.", "A carrier is widely spread in the hybrid. In so small a cell its exchange with itself and the size correction then make its level too deep, so that isn't settled. In our tests such acceptors came out 0.15 to 0.35 eV deeper than measured.", "With r²SCAN+rVV10, VASP also relaxed the states that are stable or nearly so in a larger supercell, of 128 atoms whose images lie 17.4 Å apart, and corrected them likewise. That changed their energies by −0.02 eV at +1, +0.07 eV at 0 and −0.02 eV at −1. HSE06 wasn't run in that cell, and its energies at those charges are given the same changes.", "As the Fermi level rises through the gap, the defect's charge goes from 0 to −1. (0/−1) isn't settled, and came out 0.30 eV above the valence-band top and 1.46 eV below the conduction-band bottom. No positive state was found to be stable in the gap (though the crossing (+1/0) lies only 0.06 eV inside the valence band).", "Counting from the valence-band top, the study from r²SCAN+rVV10's energies, in the same gap, has (0/−1) at 0.24 eV.", "At a charge of 0, with four unpaired electrons and 89% of the atoms' spin on one Mn, it has 4 Sb at 2.69 to 2.73 Å, where Al had 4 Sb at 2.67 Å. At a charge of −1, with five unpaired electrons and 97% of the atoms' spin on one Mn, it has 4 Sb at 2.70 Å, where Al had 4 Sb at 2.67 Å.", "In HSE06 some of the charge is in a band at a charge of +3, +2 and −2, so those are left out.", "The defect's own relaxation in HSE06 gained 0.05 eV at +1, 0.02 eV at 0 and 0.01 eV at −1. At a charge of 0 a carrier has a wide orbital, which in so small a cell gains up to 0.08 eV too much by exchange with itself, so it may be bound that much less.", "The following capture's numbers are only for information, and aren't settled, since its level isn't. At a charge of 0 the defect can capture an electron from the conduction-band bottom, which frees 1.46 eV. The atoms then move, by 1.4 amu^½ Å in mass-weighted distance, and give 0.10 eV to phonons, so the emission peaks at 1.37 eV. They relax too little within the cell for the phonons' energy to be told from noise, but by a classical estimate the band is 0.17 eV wide at half its height at 300 K. As it came, that energy is 33 meV, for a Huang–Rhys factor of 2.8, which is only for information. The two states' parabolas cross 4.9 eV up, which is the classical barrier to capture without light. Any error in HSE06's gap passes into these energies."]}, "run_times": {"this_property": ["Our DFT code, r²SCAN single point, 2 runs (2 atoms): 2 s (6×6×6 k-mesh) and 2 s (9×9×9 k-mesh) on 4 vCPUs (AMD EPYC).", "Our DFT code, r²SCAN single point with band energies, 3 runs (2 atoms): from 2 s (6×6×6 k-mesh, bands at 46 k-points) to 3 s (6×6×6 k-mesh, bands at 19 k-points) on 4 vCPUs (AMD EPYC), summing to 7 s.", "Our DFT code, HSE06 single point with band energies (2 atoms, 6×6×6 k-mesh, bands at 3 k-points): 6 s on 16 vCPUs (AMD EPYC).", "Our DFT code, r²SCAN DFPT Γ-point phonons, permittivity and Born charges with their ground state (2 atoms, 6×6×6 k-mesh, 11×11×11 k-mesh for the density and further k-points of its own for the field's response): 11 s on 4 vCPUs (AMD EPYC).", "pydefect, finite-size charge corrections, 41 runs: 1 to 3 s each on 4 vCPUs, summing to 91 s.", "Its runs, timed or not, include those on the perfect crystal, and the semilocal search for the defect's structures."]}}